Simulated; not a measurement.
{"pair": "Sb–Bi", "atomic_numbers": [51, 83], "series": ["Short-range repulsion between Sb and another atom", "Short-range repulsion between Bi and another atom"], "about": "The energy of two neutral atoms as they're pushed together, over that of the separate atoms in the same method. It sets how an ion scatters and slows in plasma etching, sputtering and implantation. Each value is that of the lowest electronic state found with the nuclei at rest. A real collision can be too fast to stay in that state, and can eject electrons, and in a solid the neighbours change the last few eV.", "method": "All-electron calculations in PySCF, spin-unrestricted, with scalar relativity (spin-free X2C), Gaussian nuclei, density fitting and no spin–orbit coupling. The basis is Dyall's uncontracted all-electron triple-zeta one, to which we added even-tempered diffuse functions, and d and f functions in its gaps. It has no counterpoise correction. Of the functionals, r²SCAN is the main one, and only ωB97M-V has a term for dispersion.", "search": "At each distance r²SCAN searched the spins and the numbers of filled σ, π, δ and φ orbitals, in the like double-zeta basis, with real orbitals and the symmetry C2v. It moved one electron at a time, tried the neighbouring distances' configurations and orbitals, and tried opposite spins on the two atoms. The other methods ranked up to twelve of its configurations within 2 eV of its lowest, in that basis. Its own lowest few and each of theirs were then run in the triple-zeta basis, where each method gives its lowest. They all start from r²SCAN's orbitals, so they can miss a state that it puts higher or lacks, as where Hartree–Fock would part the two spins further, or slide into another of the same symmetry. No solution's stability was tested, so one may be a saddle point, and too high. For each free atom, up to eight within 2 eV were run in every method. A d-block atom was also run from every high-spin filling of its s and d orbitals, and of their hybrids. Under about 100 eV, Hartree–Fock then made a like search of its own for the pair, and gives the lower of its two results. MP2 and CCSD(T) weren't run on that search's states.", "correlated_methods": "CCSD(T) is unrestricted MP2 in the triple-zeta basis, plus the difference between CCSD(T) and MP2 in the double-zeta one, without its highest empty orbitals. For the pair it's the lowest over the configurations that are lowest in r²SCAN, ωB97M-V or MP2. A run with an amplitude over 0.6 has broken down, and isn't counted, for the pair or for an atom. CCSD(T) also needs the same Hartree–Fock determinant in both bases. So under 100 eV it isn't given where a jump in the difference between their MP2 correlation energies suggests otherwise, as at about 0.2% of points. MP2 and CCSD(T) correlate the outer 30 of the 134 electrons, and are given only at distances where a gap still lies between those and the rest. In MP2 tests of four heavy pairs that freeze shallow shells, that raised the repulsion by up to 4% at 20 to 110 eV, and by up to 16% at a few eV.", "formulas": "ZBL, Kr–C and Molière aren't calculations of this pair. They're the general screened Coulomb formulas that simulators of sputtering and implantation use, with the last two on Firsov's screening length, as in SDTrimSP's manual (Mutzke et al., report IPP 2019-02).", "numerical_checks": "A sample of 89 pairs was searched again, about twice as widely. Atoms with open d shells are the hardest to search, and there is one such atom in 39 of those pairs, and two in 14. Of the sample's 1845 distances, the second search was over 0.05 eV lower at 5 (at worst by 0.08 eV, for Mg–La at 2.2 Å, or 4% of its energy of 2.11 eV), and the first at 4 (at worst by 0.12 eV, for Br–Zr at 2 Å, or 7.1% of its energy of -1.67 eV). At 24 test geometries of 12 pairs, a much finer grid, exact integrals on the same density, and dropping fewer nearly dependent functions each moved r²SCAN's repulsion by at most 0.004 eV, and at most 0.7%.", "lab_check": "This sort of pair hasn't been checked against measurements, which we have only for pairs of noble gases. Pairs of noble gases missed our check against 26 curves of 14 pairs, which were fitted to the scattering of fast beams between 1954 and 1974, and mostly come from one review (Leonas, Sov. Phys. Usp. 15, 266 (1973)). At the middles of those curves, from 0.4 to 78 eV, r²SCAN's closest approach is off by a mean 5.4% (the mark was 5%, the signed mean is +3.7% and the worst 13%), CCSD(T)'s by 5.4% and the ZBL formula's by 9.7%. In its changes between pairs, of a mean 0.61 Å, r²SCAN is off by 21% (the mark was a third), with the right sign in 219 of the 222 over 0.1 Å.", "doubts": ["All the methods lack spin–orbit coupling, which is strong in Bi. In rough tests of six pairs with W, Pt, Pb or Bi (smeared r²SCAN without spin, in the double-zeta basis), it raised the repulsion by 8 to 48% at 2 to 5 eV, and moved it by up to 5% near 35 eV, and by at most 0.6% over 200 eV. So the last few eV are probably too low, and the free atom's spin needn't be the real one's."], "free_atoms_in_r²SCAN": {"Sb": {"spin": 3, "highest_filled_level_eV": -5.83}, "Bi": {"spin": 3, "highest_filled_level_eV": -5.56}}, "energies_eV": [{"distance_Å": 0.4, "r²SCAN": 9091.6, "LDA": 9066.9, "PBE0": 9085.5, "ωB97M-V": 9090.8, "Hartree–Fock": 9106.0, "ZBL": 9954.0, "Kr–C": 8553.2, "Molière": 10428.0}, {"distance_Å": 0.45, "r²SCAN": 6399.0, "LDA": 6377.7, "PBE0": 6394.5, "ωB97M-V": 6398.9, "Hartree–Fock": 6414.5, "ZBL": 6999.5, "Kr–C": 5931.3, "Molière": 7509.1}, {"distance_Å": 0.5, "r²SCAN": 4663.7, "LDA": 4644.7, "PBE0": 4660.1, "ωB97M-V": 4663.8, "Hartree–Fock": 4680.2, "ZBL": 5035.3, "Kr–C": 4207.3, "Molière": 5487.8}, {"distance_Å": 0.6, "r²SCAN": 2635.4, "LDA": 2619.4, "PBE0": 2633.2, "ωB97M-V": 2637.0, "Hartree–Fock": 2655.1, "ZBL": 2747.2, "Kr–C": 2232.9, "Molière": 3025.3}, {"distance_Å": 0.7, "r²SCAN": 1538.7, "LDA": 1526.2, "PBE0": 1537.5, "ωB97M-V": 1540.8, "Hartree–Fock": 1556.3, "ZBL": 1580.3, "Kr–C": 1249.5, "Molière": 1718.3}, {"distance_Å": 0.8, "r²SCAN": 938.7, "LDA": 928.6, "PBE0": 937.6, "ωB97M-V": 940.3, "Hartree–Fock": 952.2, "ZBL": 945.9, "Kr–C": 725.8, "Molière": 996.8}, {"distance_Å": 0.9, "r²SCAN": 592.7, "LDA": 583.7, "PBE0": 591.7, "ωB97M-V": 593.7, "Hartree–Fock": 604.5, "MP2": 595.1, "ZBL": 584.5, "Kr–C": 432.9, "Molière": 587.5}, {"distance_Å": 1.0, "r²SCAN": 376.5, "LDA": 369.5, "PBE0": 375.5, "ωB97M-V": 376.8, "Hartree–Fock": 385.4, "MP2": 377.2, "CCSD(T)": 378.9, "ZBL": 371.1, "Kr–C": 263.3, "Molière": 350.6}, {"distance_Å": 1.1, "r²SCAN": 241.1, "LDA": 235.5, "PBE0": 240.2, "ωB97M-V": 241.0, "Hartree–Fock": 247.5, "MP2": 240.9, "CCSD(T)": 242.2, "ZBL": 241.3, "Kr–C": 162.4, "Molière": 211.3}, {"distance_Å": 1.2, "r²SCAN": 156.1, "LDA": 151.5, "PBE0": 155.3, "ωB97M-V": 155.9, "Hartree–Fock": 161.0, "MP2": 155.5, "CCSD(T)": 156.5, "ZBL": 160.2, "Kr–C": 101.3, "Molière": 128.5}, {"distance_Å": 1.3, "r²SCAN": 102.2, "LDA": 98.37, "PBE0": 101.6, "ωB97M-V": 101.9, "Hartree–Fock": 106.3, "MP2": 101.4, "CCSD(T)": 102.3, "ZBL": 108.5, "Kr–C": 63.74, "Molière": 78.63}, {"distance_Å": 1.4, "r²SCAN": 67.45, "LDA": 64.15, "PBE0": 66.98, "ωB97M-V": 67.17, "Hartree–Fock": 71.11, "MP2": 66.64, "CCSD(T)": 67.38, "ZBL": 74.8, "Kr–C": 40.38, "Molière": 48.41}, {"distance_Å": 1.5, "r²SCAN": 44.57, "LDA": 41.65, "PBE0": 44.19, "ωB97M-V": 44.28, "Hartree–Fock": 47.95, "MP2": 43.82, "CCSD(T)": 44.47, "ZBL": 52.37, "Kr–C": 25.73, "Molière": 29.96}, {"distance_Å": 1.6, "r²SCAN": 29.2, "LDA": 26.57, "PBE0": 28.87, "ωB97M-V": 28.9, "Hartree–Fock": 32.39, "MP2": 28.53, "CCSD(T)": 29.1, "ZBL": 37.19, "Kr–C": 16.48, "Molière": 18.63}, {"distance_Å": 1.8, "r²SCAN": 11.46, "LDA": 9.249, "PBE0": 11.21, "ωB97M-V": 11.19, "Hartree–Fock": 14.42, "MP2": 10.99, "CCSD(T)": 11.41, "ZBL": 19.43, "Kr–C": 6.835, "Molière": 7.279}, {"distance_Å": 2.0, "r²SCAN": 3.04, "LDA": 1.113, "PBE0": 2.847, "ωB97M-V": 2.849, "Hartree–Fock": 5.896, "MP2": 2.727, "CCSD(T)": 3.027, "ZBL": 10.55, "Kr–C": 2.872, "Molière": 2.881}, {"distance_Å": 2.2, "r²SCAN": -0.771, "LDA": -2.51, "PBE0": -0.906, "ωB97M-V": -0.831, "Hartree–Fock": 2.065, "MP2": -0.981, "CCSD(T)": -0.771, "ZBL": 5.892, "Kr–C": 1.219, "Molière": 1.151}, {"distance_Å": 2.4, "r²SCAN": -2.205, "LDA": -3.835, "PBE0": -2.285, "ωB97M-V": -2.099, "Hartree–Fock": 0.384, "MP2": -2.394, "CCSD(T)": -2.23, "ZBL": 3.36, "Kr–C": 0.522, "Molière": 0.464}], "closest_approach": {"about": "The turning point of a head-on collision with that energy in the centre-of-mass frame, by interpolating each method's energies.", "values": [{"energy_eV": 1, "distance_Å": {"r²SCAN": 2.085, "LDA": 2.004, "PBE0": 2.076, "ωB97M-V": 2.077, "Hartree–Fock": 2.297, "MP2": 2.072, "CCSD(T)": 2.085, "ZBL": 2.85, "Kr–C": 2.247, "Molière": 2.231}, "formulas'_errors_in_%_of_r²SCAN's_distance": {"ZBL": 36.7, "Kr–C": 7.8, "Molière": 7.0}, "of_the_methods_but_Hartree–Fock": {"spread_in_%_of_r²SCAN's_distance": 3.9, "against_ZBL": "all stop the atoms closer together"}}, {"energy_eV": 3, "distance_Å": {"r²SCAN": 2.001, "LDA": 1.937, "PBE0": 1.994, "ωB97M-V": 1.994, "Hartree–Fock": 2.136, "MP2": 1.99, "CCSD(T)": 2.001, "ZBL": 2.441, "Kr–C": 1.99, "Molière": 1.991}, "formulas'_errors_in_%_of_r²SCAN's_distance": {"ZBL": 22.0, "Kr–C": -0.6, "Molière": -0.5}, "of_the_methods_but_Hartree–Fock": {"spread_in_%_of_r²SCAN's_distance": 3.2, "against_ZBL": "all stop the atoms closer together"}}, {"energy_eV": 10, "distance_Å": {"r²SCAN": 1.826, "LDA": 1.787, "PBE0": 1.821, "ωB97M-V": 1.821, "Hartree–Fock": 1.885, "MP2": 1.817, "CCSD(T)": 1.825, "ZBL": 2.018, "Kr–C": 1.713, "Molière": 1.732}, "formulas'_errors_in_%_of_r²SCAN's_distance": {"ZBL": 10.5, "Kr–C": -6.2, "Molière": -5.1}, "of_the_methods_but_Hartree–Fock": {"spread_in_%_of_r²SCAN's_distance": 2.1, "against_ZBL": "all stop the atoms closer together"}}, {"energy_eV": 30, "distance_Å": {"r²SCAN": 1.594, "LDA": 1.574, "PBE0": 1.591, "ωB97M-V": 1.592, "Hartree–Fock": 1.619, "MP2": 1.589, "CCSD(T)": 1.593, "ZBL": 1.665, "Kr–C": 1.466, "Molière": 1.5}, "formulas'_errors_in_%_of_r²SCAN's_distance": {"ZBL": 4.4, "Kr–C": -8.0, "Molière": -5.9}, "of_the_methods_but_Hartree–Fock": {"spread_in_%_of_r²SCAN's_distance": 1.3, "against_ZBL": "all stop the atoms closer together"}}, {"energy_eV": 100, "distance_Å": {"r²SCAN": 1.305, "LDA": 1.296, "PBE0": 1.304, "ωB97M-V": 1.305, "Hartree–Fock": 1.315, "MP2": 1.303, "CCSD(T)": 1.305, "ZBL": 1.322, "Kr–C": 1.203, "Molière": 1.251}, "formulas'_errors_in_%_of_r²SCAN's_distance": {"ZBL": 1.3, "Kr–C": -7.8, "Molière": -4.2}, "of_the_methods_but_Hartree–Fock": {"spread_in_%_of_r²SCAN's_distance": 0.7, "against_ZBL": "all stop the atoms closer together"}}, {"energy_eV": 300, "distance_Å": {"r²SCAN": 1.051, "LDA": 1.046, "PBE0": 1.05, "ωB97M-V": 1.051, "Hartree–Fock": 1.056, "MP2": 1.051, "CCSD(T)": 1.052, "ZBL": 1.049, "Kr–C": 0.973, "Molière": 1.031}, "formulas'_errors_in_%_of_r²SCAN's_distance": {"ZBL": -0.2, "Kr–C": -7.4, "Molière": -1.9}, "of_the_methods_but_Hartree–Fock": {"spread_in_%_of_r²SCAN's_distance": 0.6, "against_ZBL": "they disagree on the sign"}}, {"energy_eV": 1000, "distance_Å": {"r²SCAN": 0.787, "LDA": 0.785, "PBE0": 0.787, "ωB97M-V": 0.787, "Hartree–Fock": 0.79, "ZBL": 0.789, "Kr–C": 0.74, "Molière": 0.799}, "formulas'_errors_in_%_of_r²SCAN's_distance": {"ZBL": 0.3, "Kr–C": -5.9, "Molière": 1.6}, "of_the_methods_but_Hartree–Fock": {"spread_in_%_of_r²SCAN's_distance": 0.3, "against_ZBL": "all stop the atoms closer together"}}, {"energy_eV": 3000, "distance_Å": {"r²SCAN": 0.577, "LDA": 0.576, "PBE0": 0.576, "ωB97M-V": 0.577, "Hartree–Fock": 0.578, "ZBL": 0.585, "Kr–C": 0.552, "Molière": 0.601}, "formulas'_errors_in_%_of_r²SCAN's_distance": {"ZBL": 1.4, "Kr–C": -4.2, "Molière": 4.3}, "of_the_methods_but_Hartree–Fock": {"spread_in_%_of_r²SCAN's_distance": 0.2, "against_ZBL": "all stop the atoms closer together"}}]}, "momentum_transfer_cross_section": {"about": "The classical scattering integral of 1 − cos θ over the impact area, at that energy in the centre-of-mass frame, by our own quadrature. A calculated curve counts only where it's positive, so the pair's attraction is left out. The nuclear stopping is the energy that the moving atom loses to one at rest, integrated over the impact area, and so is that area times half its loss in a head-on collision. It's for the elements' mean masses, and leaves out electronic stopping.", "values": [{"energy_eV": 100, "area_Å²": {"r²SCAN": 6.11, "LDA": 6.02, "PBE0": 6.1, "ωB97M-V": 6.1, "Hartree–Fock": 6.2, "MP2": 6.08, "CCSD(T)": 6.11, "ZBL": 6.28, "Kr–C": 5.11, "Molière": 5.46}, "formulas'_errors_in_%_of_r²SCAN's_area": {"ZBL": 2.8, "Kr–C": -16.4, "Molière": -10.6}, "nuclear_stopping": {"Sb on Bi": {"energy_in_the_laboratory_eV": 158, "eV_Å²": {"r²SCAN": 450.0, "ZBL": 463.0}}, "Bi on Sb": {"energy_in_the_laboratory_eV": 272, "eV_Å²": {"r²SCAN": 772.0, "ZBL": 794.0}}}}, {"energy_eV": 300, "area_Å²": {"r²SCAN": 4.03, "LDA": 3.99, "PBE0": 4.02, "ωB97M-V": 4.03, "Hartree–Fock": 4.06, "MP2": 4.03, "CCSD(T)": 4.04, "ZBL": 4.02, "Kr–C": 3.43, "Molière": 3.79}, "formulas'_errors_in_%_of_r²SCAN's_area": {"ZBL": -0.3, "Kr–C": -14.9, "Molière": -6.0}, "nuclear_stopping": {"Sb on Bi": {"energy_in_the_laboratory_eV": 475, "eV_Å²": {"r²SCAN": 890.0, "ZBL": 888.0}}, "Bi on Sb": {"energy_in_the_laboratory_eV": 815, "eV_Å²": {"r²SCAN": 1530.0, "ZBL": 1520.0}}}}, {"energy_eV": 1000, "area_Å²": {"r²SCAN": 2.35, "LDA": 2.34, "PBE0": 2.35, "ωB97M-V": 2.36, "Hartree–Fock": 2.37, "ZBL": 2.33, "Kr–C": 2.05, "Molière": 2.36}, "formulas'_errors_in_%_of_r²SCAN's_area": {"ZBL": -0.9, "Kr–C": -13.0, "Molière": 0.1}, "nuclear_stopping": {"Sb on Bi": {"energy_in_the_laboratory_eV": 1583, "eV_Å²": {"r²SCAN": 1730.0, "ZBL": 1720.0}}, "Bi on Sb": {"energy_in_the_laboratory_eV": 2716, "eV_Å²": {"r²SCAN": 2980.0, "ZBL": 2950.0}}}}, {"energy_eV": 3000, "area_Å²": {"r²SCAN": 1.31, "LDA": 1.3, "PBE0": 1.31, "ωB97M-V": 1.31, "Hartree–Fock": 1.32, "ZBL": 1.33, "Kr–C": 1.18, "Molière": 1.4}, "formulas'_errors_in_%_of_r²SCAN's_area": {"ZBL": 1.4, "Kr–C": -9.8, "Molière": 6.6}, "nuclear_stopping": {"Sb on Bi": {"energy_in_the_laboratory_eV": 4748, "eV_Å²": {"r²SCAN": 2890.0, "ZBL": 2930.0}}, "Bi on Sb": {"energy_in_the_laboratory_eV": 8149, "eV_Å²": {"r²SCAN": 4960.0, "ZBL": 5030.0}}}}]}, "electronic_states": {"about": "In r²SCAN. The screening is the energy as a share of the bare nuclei's repulsion. The spin is the excess of electrons with one spin over those with the other, or 2S. Where S² is well over S(S + 1), the determinant mixes several spin states, and its spin needn't be the true ground state's. Other methods' spins are given where their lowest configuration's differs. A dipole is positive if the second atom's end is. The next configuration's energy is over the lowest's, and is given only where one that was run lies within 1 eV. It has to differ in its numbers of σ, π, δ or φ electrons, or of doubly filled orbitals.", "values": [{"distance_Å": 0.4, "screening": 0.0597, "electrons": "46 σ, 54 π, 26 δ, 8 φ", "spin": 4, "S²": 6.01, "highest_filled_level_eV": -5.27, "dipole_D": -1.35, "starts_tried": 16}, {"distance_Å": 0.45, "screening": 0.0472, "electrons": "46 σ, 53 π, 27 δ, 8 φ", "spin": 2, "S²": 2.01, "highest_filled_level_eV": -4.54, "dipole_D": 1.1, "next_configuration_eV": 0.36, "starts_tried": 19}, {"distance_Å": 0.5, "screening": 0.0383, "electrons": "46 σ, 52 π, 28 δ, 8 φ", "spin": 0, "S²": 0.0, "highest_filled_level_eV": -4.17, "dipole_D": 3.31, "next_configuration_eV": 0.29, "starts_tried": 21}, {"distance_Å": 0.6, "screening": 0.0259, "electrons": "46 σ, 54 π, 26 δ, 8 φ", "spin": 4, "S²": 6.01, "highest_filled_level_eV": -3.8, "dipole_D": 0.64, "spin_in_other_methods": {"LDA": 2}, "next_configuration_eV": 0.08, "starts_tried": 23}, {"distance_Å": 0.7, "screening": 0.0177, "electrons": "46 σ, 56 π, 27 δ, 5 φ", "spin": 2, "S²": 2.01, "highest_filled_level_eV": -1.7, "dipole_D": 0.04, "spin_in_other_methods": {"LDA": 0, "Hartree–Fock": 4}, "next_configuration_eV": 0.29, "starts_tried": 24}, {"distance_Å": 0.8, "screening": 0.0123, "electrons": "47 σ, 57 π, 26 δ, 4 φ", "spin": 4, "S²": 6.01, "highest_filled_level_eV": -2.45, "dipole_D": 0.96, "spin_in_other_methods": {"LDA": 2}, "next_configuration_eV": 0.32, "starts_tried": 27}, {"distance_Å": 0.9, "screening": 0.00875, "electrons": "50 σ, 56 π, 24 δ, 4 φ", "spin": 0, "S²": 0.44, "highest_filled_level_eV": -2.93, "dipole_D": -0.57, "spin_in_other_methods": {"Hartree–Fock": 2}, "next_configuration_eV": 0.3, "starts_tried": 19}, {"distance_Å": 1.0, "screening": 0.00618, "electrons": "50 σ, 56 π, 24 δ, 4 φ", "spin": 0, "S²": 0.0, "highest_filled_level_eV": -2.75, "dipole_D": -0.31, "starts_tried": 14}, {"distance_Å": 1.1, "screening": 0.00435, "electrons": "50 σ, 56 π, 24 δ, 4 φ", "spin": 0, "S²": 0.0, "highest_filled_level_eV": -3.06, "dipole_D": -0.18, "starts_tried": 12}, {"distance_Å": 1.2, "screening": 0.00307, "electrons": "50 σ, 56 π, 24 δ, 4 φ", "spin": 0, "S²": 0.0, "highest_filled_level_eV": -3.48, "dipole_D": -0.03, "starts_tried": 12}, {"distance_Å": 1.3, "screening": 0.00218, "electrons": "50 σ, 56 π, 24 δ, 4 φ", "spin": 0, "S²": 0.0, "highest_filled_level_eV": -3.87, "dipole_D": 0.06, "starts_tried": 12}, {"distance_Å": 1.4, "screening": 0.00155, "electrons": "50 σ, 56 π, 24 δ, 4 φ", "spin": 0, "S²": 0.0, "highest_filled_level_eV": -4.21, "dipole_D": 0.1, "starts_tried": 10}, {"distance_Å": 1.5, "screening": 0.0011, "electrons": "50 σ, 56 π, 24 δ, 4 φ", "spin": 0, "S²": 0.0, "highest_filled_level_eV": -4.51, "dipole_D": 0.12, "starts_tried": 10}, {"distance_Å": 1.6, "screening": 0.000767, "electrons": "50 σ, 56 π, 24 δ, 4 φ", "spin": 0, "S²": 0.0, "highest_filled_level_eV": -4.78, "dipole_D": 0.14, "starts_tried": 10}, {"distance_Å": 1.8, "screening": 0.000339, "electrons": "50 σ, 56 π, 24 δ, 4 φ", "spin": 0, "S²": 0.0, "highest_filled_level_eV": -5.28, "dipole_D": 0.22, "starts_tried": 10}, {"distance_Å": 2.0, "screening": 9.97e-05, "electrons": "50 σ, 56 π, 24 δ, 4 φ", "spin": 0, "S²": 0.0, "highest_filled_level_eV": -5.7, "dipole_D": 0.36, "starts_tried": 10}, {"distance_Å": 2.2, "screening": -2.78e-05, "electrons": "50 σ, 56 π, 24 δ, 4 φ", "spin": 0, "S²": 0.0, "highest_filled_level_eV": -6.0, "dipole_D": 0.51, "starts_tried": 16}, {"distance_Å": 2.4, "screening": -8.68e-05, "electrons": "50 σ, 56 π, 24 δ, 4 φ", "spin": 0, "S²": 0.0, "highest_filled_level_eV": -6.05, "dipole_D": 0.64, "starts_tried": 16}]}, "convergence_with_the_basis": [{"distance_Å": 0.6, "r²SCAN_eV": {"double_zeta": 2680.8, "triple_zeta": 2635.4, "quadruple_zeta": 2618.8}, "triple_over_quadruple_in_%": 0.6}, {"distance_Å": 1.1, "r²SCAN_eV": {"double_zeta": 245.6, "triple_zeta": 241.1, "quadruple_zeta": 240.2}, "triple_over_quadruple_in_%": 0.4}, {"distance_Å": 1.6, "r²SCAN_eV": {"double_zeta": 29.61, "triple_zeta": 29.2, "quadruple_zeta": 29.0}, "triple_over_quadruple_in_%": 0.7}, {"distance_Å": 2.0, "r²SCAN_eV": {"double_zeta": 3.124, "triple_zeta": 3.04, "quadruple_zeta": 2.981}, "triple_over_quadruple_in_%": 2.0}], "against_VASP": {"about": "How close VASP's PAW files can come. These are other runs than those above: r²SCAN without spin and with Fermi smearing of 0.3 eV, for the pair and its atoms, so that both codes treat spin and occupations alike. The values are free energies. VASP had its PBE-made files, a cubic box of 11 Å and the stated cutoff. Its error is against PySCF with all electrons, and includes those of its frozen cores, its overlapping spheres, its cutoff and its box, and that of PySCF's basis. The box's reached 3.5% in tests with Cs, at 3 eV. VASP's error is given as a percentage only where the all-electron repulsion is over 3 eV. A null is a run that didn't converge or finish, as VASP's may not where its spheres overlap far.", "values": [{"distance_Å": 1.1, "all_electrons_eV": 239.6, "VASP_eV": {"Sb and Bi at 400 eV": 107.5, "Sb and Bi_d at 400 eV": 113.3, "Sb_sv_GW and Bi_sv_GW at 900 eV": 233.3}, "error_in_%": {"Sb and Bi at 400 eV": -55.1, "Sb and Bi_d at 400 eV": -52.7, "Sb_sv_GW and Bi_sv_GW at 900 eV": -2.6}}, {"distance_Å": 1.2, "all_electrons_eV": 154.6, "VASP_eV": {"Sb and Bi at 400 eV": 85.79, "Sb and Bi_d at 400 eV": 90.98, "Sb_sv_GW and Bi_sv_GW at 900 eV": 152.5}, "error_in_%": {"Sb and Bi at 400 eV": -44.5, "Sb and Bi_d at 400 eV": -41.1, "Sb_sv_GW and Bi_sv_GW at 900 eV": -1.4}}, {"distance_Å": 1.3, "all_electrons_eV": 100.7, "VASP_eV": {"Sb and Bi at 400 eV": 66.8, "Sb and Bi_d at 400 eV": 71.98, "Sb_sv_GW and Bi_sv_GW at 900 eV": 101.5}, "error_in_%": {"Sb and Bi at 400 eV": -33.7, "Sb and Bi_d at 400 eV": -28.5, "Sb_sv_GW and Bi_sv_GW at 900 eV": 0.8}}, {"distance_Å": 1.4, "all_electrons_eV": 65.94, "VASP_eV": {"Sb and Bi at 400 eV": 50.66, "Sb and Bi_d at 400 eV": 55.06, "Sb_sv_GW and Bi_sv_GW at 900 eV": 67.46}, "error_in_%": {"Sb and Bi at 400 eV": -23.2, "Sb and Bi_d at 400 eV": -16.5, "Sb_sv_GW and Bi_sv_GW at 900 eV": 2.3}}, {"distance_Å": 1.5, "all_electrons_eV": 43.06, "VASP_eV": {"Sb and Bi at 400 eV": 37.0, "Sb and Bi_d at 400 eV": 40.01, "Sb_sv_GW and Bi_sv_GW at 900 eV": 44.09}, "error_in_%": {"Sb and Bi at 400 eV": -14.1, "Sb and Bi_d at 400 eV": -7.1, "Sb_sv_GW and Bi_sv_GW at 900 eV": 2.4}}, {"distance_Å": 1.6, "all_electrons_eV": 27.69, "VASP_eV": {"Sb and Bi at 400 eV": 25.62, "Sb and Bi_d at 400 eV": 27.37, "Sb_sv_GW and Bi_sv_GW at 900 eV": 28.11}, "error_in_%": {"Sb and Bi at 400 eV": -7.5, "Sb and Bi_d at 400 eV": -1.2, "Sb_sv_GW and Bi_sv_GW at 900 eV": 1.5}}, {"distance_Å": 1.8, "all_electrons_eV": 9.959, "VASP_eV": {"Sb and Bi at 400 eV": 9.725, "Sb and Bi_d at 400 eV": 10.25, "Sb_sv_GW and Bi_sv_GW at 900 eV": 10.0}, "error_in_%": {"Sb and Bi at 400 eV": -2.4, "Sb and Bi_d at 400 eV": 2.9, "Sb_sv_GW and Bi_sv_GW at 900 eV": 0.4}}, {"distance_Å": 2.0, "all_electrons_eV": 1.535, "VASP_eV": {"Sb and Bi at 400 eV": 1.457, "Sb and Bi_d at 400 eV": 1.592, "Sb_sv_GW and Bi_sv_GW at 900 eV": 1.536}}, {"distance_Å": 2.2, "all_electrons_eV": -2.278, "VASP_eV": {"Sb and Bi at 400 eV": -2.289, "Sb and Bi_d at 400 eV": -2.281, "Sb_sv_GW and Bi_sv_GW at 900 eV": -2.28}}, {"distance_Å": 2.4, "all_electrons_eV": -3.724, "VASP_eV": {"Sb and Bi at 400 eV": -3.717, "Sb and Bi_d at 400 eV": -3.73, "Sb_sv_GW and Bi_sv_GW at 900 eV": -3.725}}]}, "run_times": ["a free atom's levels in PySCF, in r²SCAN and then Hartree–Fock, to choose its frozen core, 2 runs (1 atoms): 11 to 17 s each on 16 vCPUs (AMD EPYC, Intel Xeon).", "all-electron runs of a free atom in PySCF: a search of its configurations in r²SCAN, and then LDA, PBE0, ωB97M-V, Hartree–Fock, MP2 and CCSD(T), 2 runs (1 atoms): 89 to 137 s each on 16 vCPUs (AMD EPYC).", "all-electron runs of the pair at each distance in PySCF: a search of its configurations in r²SCAN, and then LDA, PBE0, ωB97M-V, Hartree–Fock, MP2 and CCSD(T) (2 atoms): 8,320 s on 32 vCPUs (AMD EPYC).", "a search of the pair's configurations, in all-electron Hartree–Fock in PySCF (2 atoms): 1,418 s on 32 vCPUs (AMD EPYC).", "all-electron r²SCAN single points without spin in PySCF, of the pair and its atoms (2 atoms): 464 s on 16 vCPUs (Intel Xeon)."]}